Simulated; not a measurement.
{"formula": "HfIrAuZn", "space_group": "I-4m2", "property": "plasma frequency and Fermi velocity", "method": {"name": "r²SCAN", "program": "The DFT code and BoltzTraP2 26.3.1", "known_error": "In our tests on 28 metals, its plasma frequencies missed the measured ones by 13% in the median and were mostly too high, most of all in the magnets Fe and FeSn, at 1.7 and 2.6 times the measured."}, "notes": ["BoltzTraP2 interpolated the bands from 5169 irreducible k-points. The sums over the Fermi surface are at 300 K, without spin–orbit coupling. The plasma frequency is Drude's, unscreened. All electrons are taken to have one mean free path λ, which isn't calculated. Correlations that make electrons heavier are left out."], "values": {"plasma_frequency_eV": 1.69, "rms_fermi_velocity_1e5_m_per_s": 3.73, "resistivity_times_mean_free_path_1e-16_ohm_m2": 76.8, "lowest_plasma_frequency_eV": 1.54, "highest_plasma_frequency_eV": 1.76, "resistivity_times_mean_free_path_along_best_axis_1e-16_ohm_m2": 74.8, "resistivity_times_mean_free_path_along_worst_axis_1e-16_ohm_m2": 81.1}, "structure": {"cell": {"a": 4.069, "c": 7.802}, "sites": [["Hf", "2a", 0, 0, 0], ["Ir", "2c", 0, 0.5, 0.25], ["Au", "2d", 0, 0.5, 0.75], ["Zn", "2b", 0, 0, 0.5]], "relaxed_in": "r²SCAN", "starting_structure": "a calculated one from the Alexandria database"}, "ground_state": {"method": "r²SCAN", "program": "dft", "energy_above_hull_meV_per_atom": 100, "magnetic_order": "none"}, "notes_on_the_results": {"notes": ["The plasma frequency is 1.76 eV in the ab plane and 1.54 along c, with a root mean square of 1.69. On their own k-mesh, these sums have 0.13 states per eV and atom at the Fermi level.", "The resistivity times λ is 74.8 × 10⁻¹⁶ Ω m² in the ab plane and 81.1 along c, with a harmonic mean of 76.8.", "The remaining notes are on the crystal's structure and ground state.", "Spin–orbit coupling takes the ground state's density of states at the Fermi level from 0.14 to 0.10 per eV per atom."]}, "run_times": {"this_property": ["r²SCAN single point with band energies, 7 runs (4 atoms, 800 k-points): from 10 s (bands at 105 k-points) to 36 s (bands at 657 k-points) on 4 vCPUs, summing to 3.1 min.", "r²SCAN single point with band energies, 3 runs (4 atoms, 800 k-points): from 12 s (bands at 1,881 k-points) to 33 s (bands at 2,585 k-points) on 16 vCPUs (AMD EPYC), summing to 61 s.", "BoltzTraP2, band interpolation and Boltzmann transport, 4 runs (4 atoms): from 8 s (4 bands, 105 irreducible k-points) to 39 s (4 bands, 1,881 irreducible k-points) on 4 vCPUs (AMD EPYC), summing to 65 s.", "BoltzTraP2, band interpolation and Boltzmann transport (4 atoms, 4 bands, 5,169 irreducible k-points): 1.7 min on 32 vCPUs (AMD EPYC).", "Together these used 88 vCPU-minutes."]}}